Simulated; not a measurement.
{"formula": "NaCaBiF6", "space_group": "P3", "property": "orbital make-up of the electronic states", "method": {"name": "r²SCAN, with Löwdin's projections of the states", "program": "our DFT code", "known_error": "In our tests on 61 crystals, our DFT code and VASP agreed within 0.05 eV on a centre and 1 point on a share nine times in ten, but another choice of orbitals often changes a share by 10 to 60% of itself, and typically moves a centre by 0.1 eV, or by 0.3 for an early metal's d and 0.7 for a metal's p."}, "notes": ["Our DFT code projects the states on free atoms' orbitals, made orthogonal by Löwdin's method, and our own script averages over energy, so counts and shares are approximate.", "A shell's centre is the mean energy of the middle 80% of its filled states, over all its element's atoms, and its marks are the means around their 10% and 90% points. Its count includes its share of the bonds, so a formally empty shell has one too.", "What a shell has below the lowest energy that is counted, as in the 2s bands of N, O and F, is left out, so its count can be short.", "Energies are from the valence-band top, and states are counted down to −12 eV, or −17 for Bi 6s. A shell may have gaps between its marks, so its centre is a mean and needn't be a level. Weight in a distant band can pull a mark far out, and the centre too.", "The shares of the highest filled and the lowest empty state are means over any states that are degenerate with them. Those within 0.3 eV can differ, since a flatter band nearby can outweigh that state.", "The rest of the states lies in shells that aren't named, such as most elements' outer s, or in no orbital, as between the atoms. Most metals' empty p shells aren't projected on, so their neighbours' counts and shares take in part of that weight.", "The empty d shell of Ca is projected on for the shares, and not for the counts.", "The d shell of Ca is wide enough to take in part of the neighbours' states, so its weight in the filled states can be too high.", "These states are calculated without spin–orbit coupling, which would split Bi 6p.", "The remaining notes are on the crystal's structure and ground state.", "Without spin–orbit coupling, the gap in r²SCAN of a compound of Pb, Bi or Po can be far wider than the real one, as it is in PbTe and Bi₂Te₃.", "With spin–orbit coupling a gap in r²SCAN is usually too narrow, so it needn't be nearer the real one than the gap without."], "values": {"filled_shells": {"Bi 6s": {"electrons_per_atom": 1.9, "centre_eV": -7.07, "lower_mark_eV": -8.9, "upper_mark_eV": -0.4}, "Bi 6p": {"electrons_per_atom": 1.0, "centre_eV": -4.07, "lower_mark_eV": -4.5, "upper_mark_eV": -3.1}, "F 2p": {"electrons_per_atom": 5.7, "centre_eV": -2.51, "lower_mark_eV": -4.1, "upper_mark_eV": -1.5}}, "shares_within_0.3_eV_of_the_valence_band_top_percent": {"F 2p": 74, "Bi 6s": 25, "the rest": 1}, "shares_within_0.3_eV_of_the_conduction_band_bottom_percent": {"Bi 6p": 67, "F 2p": 11, "Ca 3d": 2, "the rest": 19}, "shares_of_the_highest_filled_state_percent": {"F 2p": 75, "Bi 6s": 25}, "shares_of_the_lowest_empty_state_percent": {"Bi 6p": 66, "F 2p": 11, "Ca 3d": 2, "the rest": 21}}, "structure": {"cell": {"a": 6.03, "c": 3.659}, "sites": [["Na", "1a", 0, 0, 0], ["Ca", "1b", "1/3", "2/3", 0.2523], ["Bi", "1c", "2/3", "1/3", 0.7309], ["F", "3d", 0.0817, 0.6942, 0.7483], ["F", "3d", 0.3884, 0.084, 0.2428]], "relaxed_in": "r²SCAN", "starting_structure": "a calculated one, made by putting other elements into a structure from the Materials Project or the Crystallography Open Database and relaxing it with the learned potential PET-OMat"}, "ground_state": {"method": "r²SCAN", "program": "our DFT code", "energy_above_hull_meV_per_atom": 0, "magnetic_order": "none"}, "run_times": {"this_property": ["Our DFT code, r²SCAN single point with density of states, 2 runs (9 atoms, 175 k-points, 1,815-point k-mesh for the density of states): 15 to 30 s each on 16 vCPUs.", "Of these, the runs added for the analysis of the shells (methods run: r²SCAN) used 8.0 vCPU-minutes.", "Of these, the runs added for the analysis of the band edges (methods run: r²SCAN) used 4.0 vCPU-minutes.", "A calculation may also rest on runs that weren't added for it."]}}